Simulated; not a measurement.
{"formula": "MnIr4CuGa2", "space_group": "P4/mmm", "property": "magnetocrystalline anisotropy and orbital moments", "method": {"name": "r²SCAN with spin–orbit coupling, in the projected form, by second variation, summed by tetrahedra", "program": "dft", "known_error": "On 20 ferromagnetic metals in our tests, given their measured structures and orders, it had the measured easy direction for 16 and the anisotropy constant within a factor of two for 10, but another order can reverse its sign. r²SCAN has no unique form for spins that can tilt. On 60 random magnets with small cells, in the DFT code but with smearing, older PAW data and coarser k-meshes, the spin–orbit part in its multicollinear form, which we trust less, differed from the projected form's by a median of 21%, and had the other sign for 6. In the projected form, second variation came within 10% of self-consistent runs for 56 of the 58 of those that had both."}, "notes": ["In the calculated order, spins are opposed in half of the Mn–Mn pairs at 4.25 Å and in all at 6.01 Å. The real crystal's pattern can be another.", "With so heavy an element, second variation can be a third off a self-consistent result.", "The anisotropy is for 0 K, and includes the dipolar energy. We haven't tested the orbital moments against measurements.", "The remaining notes are on the crystal's structure and ground state.", "r²SCAN can give a metal moments that are too large, or that the real one lacks, and can choose the wrong order."], "structure": {"cell": {"a": 4.248, "c": 6.001}, "sites": [["Mn", "1a", 0, 0, 0], ["Ir", "4i", 0, 0.5, 0.2512], ["Cu", "1d", 0.5, 0.5, 0.5], ["Ga", "1b", 0, 0, 0.5], ["Ga", "1c", 0.5, 0.5, 0]], "relaxed_in": "r²SCAN", "starting_structure": "a calculated one from the Open Quantum Materials Database"}, "values": {"anisotropy_constant_MJ_per_m3": 0.34, "anisotropy_energy_meV_per_magnetic_atom": 0.23, "easy_axis": "b", "hard_axis": "a", "direction_is_clear_of_the_k_point_error": true, "orbital_moments_μB": {"spins along b": {"Mn": 0.066, "Ir": -0.014}, "spins along c": {"Mn": 0.075, "Ir": -0.01}}}, "ground_state": {"method": "r²SCAN", "program": "dft", "energy_above_hull_meV_per_atom": 23, "magnetic_order": "antiferromagnetic"}, "notes_on_the_results": {"notes": ["Spin–orbit coupling is added to the collinear state by second variation. In r²SCAN the spin moments within atomic spheres are Mn ±3.61; Ir ±0.14 and 0.00 μB.", "The easiest direction is b. Spins along c cost 0.227 meV per magnetic atom more, and along a, the hardest, 3.340. The barrier between the first two is K = 0.34 MJ/m³, to within about 0.11 from the k-points and how they are summed. The order has less symmetry than the crystal, and this is for the domain whose spins are reversed by the shortest step along b and kept by that along a.", "In meV per magnetic atom, the energy along c less that along b is made of +0.178 from spin–orbit coupling in second variation with smearing, +0.079 from removing the smearing and −0.030 from the dipolar fields between the atoms (without a sample's shape). Half the change in each element's spin–orbit energy is Mn +0.012, Ir +0.159, Cu +0.017, Ga +0.004. That splits what two elements cause together equally between them, and would add up to the first part if second order were exact.", "Orbital moments are means over a site's atoms, projected on orthogonalised (Löwdin) atomic orbitals, in second variation, and positive where parallel to the atom's spin.", "The dipolar part is summed over the spin density of the run without spin–orbit coupling. It leaves out each atom's field on itself, taking an atom to be all the points that lie nearest to it.", "In its projected form, r²SCAN sees the spin density only along the direction that is being tested, so a tilt of the spins away from that direction has no exchange field.", "The finest k-mesh has 6,075 points. The directions' energies are summed on it by tetrahedra, which have no smearing but converge more slowly with the k-mesh. The density, the spin and orbital moments and the elements' shares have a Gaussian smearing of 0.1 eV. The PAW data and the cutoff, of 627 eV, are the defaults of the DFT code."]}, "run_times": {"this_property": ["r²SCAN single point (16 atoms, 225 k-points, spin-polarised): 93 s on 8 vCPUs (Intel Xeon).", "NumPy and SciPy, dipolar sum over the spin density: 13 s on 8 vCPUs (Intel Xeon).", "r²SCAN single point with force-theorem magnetic anisotropy, continued from the converged state, 2 runs (16 atoms, 225 k-points, spin-polarised): 15 min (1,800-point k-mesh for the non-self-consistent bands) and 41 min (6,075-point k-mesh for the non-self-consistent bands) on 8 vCPUs (Intel Xeon).", "Together these used 7.8 vCPU-hours."]}}